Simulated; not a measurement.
{"formula": "La4AuGaN", "space_group": "Cmcm", "property": "relaxed structure and formation energy", "method": {"name": "r²SCAN", "program": "dft", "known_error": "On alloys and other crystals with few anions or none in our tests, it missed measured formation enthalpies by 0.05 eV per atom and volumes by 1.5% on average. Its competing phases and elements may have used any of our builds. Put on one zero, their energies agreed within 0.13 meV per atom in nine of ten, but about one magnetic run in fifty ended in another state."}, "notes": ["A learned potential took the relaxation's first steps, and DFT finished it. No distortion of lower symmetry was looked for, except any that an order of spins or orbitals brings, so the crystal may be unstable against one.", "The values with spin–orbit coupling rest on a further run, with no atom moved. All the others leave it out.", "The hull is built from a list of measured and predicted phases of these elements, in the same method. Most of those were relaxed by a learned potential and then loosely by DFT, which in a few left the potential's cell as it was.", "In our tests the cohesive energies of 22 transition metals missed by 0.4 eV per atom on average, and a compound carries its elements' errors in proportion.", "The states at the Fermi level are averaged over about 0.1 eV.", "A label such as La1 counts that element's sites, in the structure's order.", "The formation energy is relative to double hcp La, fcc Au, α-Ga and N₂ molecules.", "Our list of phases has no other structure of this formula, so none was compared."], "values": {"formation_energy_eV_per_atom": -0.873, "energy_above_hull_meV_per_atom": 67, "cohesive_energy_eV_per_atom": 4.7, "band_gap_eV": 0.0, "states_at_fermi_level_per_eV_per_atom": 0.91, "unenhanced_sommerfeld_coefficient_mJ_per_K2_per_mol_of_atoms": 2.15, "density_g_per_cm3": 7.12, "volume_Å3_per_atom": 27.85, "magnetic_order": "none", "formation_energy_with_spin_orbit_eV_per_atom": -0.882, "band_gap_with_spin_orbit_eV": 0.0, "states_at_fermi_level_with_spin_orbit_per_eV_per_atom": 0.87, "dimensions_of_bonding": 3, "is_polar": false, "nearest_neighbours_Å": {"La–N": 2.51, "La–Au": 2.88, "La–Ga": 3.04}, "neighbours": {"La1": "1 N at 2.83 Å, 3 Au (1 at 2.88 and 2 at 3.67 Å), 2 Ga at 3.68 Å and 4 La at 3.72 Å", "La2": "1 N at 2.51 Å, 3 Ga (1 at 3.04 and 2 at 3.66 Å), 4 La at 3.65 Å and 2 Au at 3.65 Å", "La3": "2 N at 2.54 Å (180° apart), 2 Ga at 3.17 Å, 2 Au at 3.21 Å and 8 La (4 at 3.59, 2 at 3.65 and 2 at 3.72 Å)", "Au": "9 La (5 at 2.88 to 3.21 and 4 at 3.65 to 3.67 Å)", "Ga": "9 La (5 at 3.04 to 3.17 and 4 at 3.66 to 3.68 Å)", "N": "6 La (1 at 2.51, 4 at 2.54 and 1 at 2.83 Å) [NLa₆ octahedron, uneven bonds]"}, "shortest_distances_of_other_pairs_Å": {"Au–Ga": 3.86}, "lowest_mixture_of_other_formulas": [{"formula": "La3GaN", "space_group": "Pm-3m", "share_of_atoms": 0.714, "formation_energy_eV_per_atom": -0.955, "structure_is_by_analogy": true}, {"formula": "LaAu", "space_group": "Cmcm", "share_of_atoms": 0.286, "formation_energy_eV_per_atom": -0.9, "structure_is_from": "the Materials Project"}], "energy_above_that_mixture_meV_per_atom": 67}, "structure": {"cell": {"a": 7.186, "b": 15.12, "c": 7.178}, "sites": [["La", "4c", 0, 0.0703, 0.25], ["La", "4c", 0, 0.4231, 0.25], ["La", "8d", 0.25, 0.25, 0], ["Au", "4c", 0, 0.8797, 0.25], ["Ga", "4c", 0, 0.6244, 0.25], ["N", "4c", 0, 0.2574, 0.25]], "relaxed_in": "r²SCAN", "before_relaxation": {"source": "a calculated one from the Alexandria database", "space_group": "Cmcm", "cell": {"a": 7.197, "b": 15.16, "c": 7.178}, "sites": [["La", "4c", 0, 0.0731, 0.25], ["La", "4c", 0, 0.4212, 0.25], ["La", "8d", 0.25, 0.25, 0], ["Au", "4c", 0, 0.8805, 0.25], ["Ga", "4c", 0, 0.6239, 0.25], ["N", "4c", 0, 0.2575, 0.25]]}}, "notes_on_the_results": {"notes": ["No lower state came from starting with parallel or opposed spins."]}, "run_times": {"relaxation_and_ground_state": ["The learned potential PET-MAD, first guess at the structure, which DFT may not use (14 atoms): 12 s on 4 vCPUs (AMD EPYC).", "r²SCAN single point, 3 runs (14 atoms): from 13 s (96 k-points, light settings) to 52 s (36 k-points, spin-polarised) on 4 vCPUs, summing to 87 s.", "r²SCAN single point, 8 runs: from 12 s (14 atoms, 90 k-points, spin-polarised, light settings) to 26 s (28 atoms, 48 k-points, spin-polarised, light settings) on 16 vCPUs, summing to 2.3 min.", "r²SCAN relaxation (14 atoms, 120 k-points, 6 steps): 15 s on 16 vCPUs (AMD EPYC).", "r²SCAN single point with band energies (14 atoms, 128 k-points, bands at 127 k-points): 46 s on 16 vCPUs (Intel Xeon).", "r²SCAN single point with density of states (14 atoms, 48 k-points, 384-point k-mesh for the density of states): 16 s on 16 vCPUs (Intel Xeon).", "r²SCAN+SOC single point with density of states (14 atoms, 48 k-points, 384-point k-mesh for the density of states): 52 s on 16 vCPUs (AMD EPYC).", "Together these used 78 vCPU-minutes."]}}